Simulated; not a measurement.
{"formula": "Hf2GeSb3", "space_group": "P-4m2", "property": "optical response and colour of a metal", "method": {"name": "r²SCAN", "program": "dft", "known_error": "In our tests on 21 metals, its reflectance near 633 nm missed the measured one by 4 percentage points in the median, but by 19 to 28 in copper, TiN and AuAl₂, and in an earlier test by 38 in VN."}, "notes": ["The spectrum is that of independent particles, without local fields or spin–orbit coupling. The free electrons' damping isn't calculated, but taken as 0.1 eV. The transitions between bands are smeared by 0.1 eV, and their lifetimes, which would smooth peaks and dips, are left out.", "A reflectance is a flat surface's at normal incidence, and the colour is that of its mirror reflection in daylight. They and ε are means over polarisations. The film is free-standing and has that mean ε, and the sunlight is AM1.5G. The sphere is far smaller than the wavelength, and a value for a range is a mean over photon energy.", "The lowest plasmon is taken as the first energy at which ε₁ rises through zero with an ε₂ under 2, or under 5 if that zero is sharp. The strongest peak of energy loss can lie far higher. Over 8 eV ε₁ often grazes zero, so the plasmon can be many eV wide, and another zero could have counted. Its energy hasn't been tested against measurement."], "values": {"unscreened_plasma_energy_of_free_electrons_eV": 3.62, "least_unscreened_plasma_energy_over_polarisations_eV": 2.11, "polarisation_of_plasmon_and_onset": "across c", "lowest_plasmon_eV": 17.13, "interband_onset_eV": null, "reflectance_percent": {"450 nm": 52, "550 nm": 54, "633 nm": 52, "650 nm": 51}, "permittivity_at_633_nm": {"ε1": 14, "ε2": 23}, "interband_ε2": {"0.5 eV": 36, "0.75 eV": 23, "1 eV": 23, "1.25 eV": 19, "1.5 eV": 17, "2 eV": 24, "3 eV": 19, "5 eV": 14}, "colour_CIELAB": {"L*": 78, "a*": -2, "b*": 1, "C*": 3}, "sunlight_absorbed_by_an_opaque_piece_percent": 47, "daylight_through_a_10_nm_film_percent": 18, "width_of_hyperbolic_range_eV": 0.0, "absorption_of_a_small_sphere_in_water_um2_per_um3": {"400 to 700 nm": 10, "700 to 1350 nm": 4.4}, "mean_interband_ε2_from_800_to_2500_nm": 22}, "structure": {"cell": {"a": 3.943, "c": 8.6}, "sites": [["Hf", "2g", 0, 0.5, 0.2576], ["Ge", "1a", 0, 0, 0], ["Sb", "1b", 0.5, 0.5, 0], ["Sb", "2g", 0, 0.5, 0.6143]], "relaxed_in": "r²SCAN", "starting_structure": "a calculated one, made by putting other elements into a structure from the Materials Project or the Crystallography Open Database and relaxing it with the learned potential PET-OMat"}, "ground_state": {"method": "r²SCAN", "program": "dft", "energy_above_hull_meV_per_atom": 4, "magnetic_order": "none"}, "notes_on_the_results": {"notes": ["The free electrons' plasma energy is 3.62 eV (4.2 across c and 2.1 along c). The plasmon is given for light polarised across c, where the crystal conducts best. That polarisation's ε₁ first rises through zero at 1.08 eV, but with an ε₂ of 27 that is too damped to count as a plasmon. The lowest zero that is sharp, or has little loss, is the plasmon at 17.13 eV.", "Up to 8 eV, the mean ε₂ of the transitions between bands has local peaks of 25 at 2.2 eV and 21 at 3.9 eV. For light polarised across c, the ε₂ of the transitions between bands is already over 1 at 0.3 eV, the lowest energy that is looked at, so no onset is given. A clear window, in which it stays under 1 just above the plasmon, is looked for only where the plasmon lies under 5 eV.", "At 633 nm, depending on the polarisation, it reflects 53% across c and 50% along c, a contrast of 3 points.", "Between 0.5 and 5 eV, a small sphere of it in water absorbs with its most prominent peak at 3.32 eV, where its cross-section for each volume is 19 μm² per μm³ and ε is 3.4 + 14i for the polarisation that absorbs most. By 5 eV that cross-section has risen further, to 35. The sphere's plasmon needs ε₁ near −3.5 and a small ε₂.", "From 0.52 eV to 1.08 eV, ε₁ is negative for one polarisation and positive for another, and that is the widest of several such stretches. But to count as hyperbolic it has to be larger in size than ε₂ in both, and no such range is 0.05 eV wide. Within that stretch it comes nearest at 0.70 eV, where ε is −17 + 33i across c and 8.9 + 18i along c."]}, "run_times": {"this_property": ["r²SCAN single point with independent-particle optics (6 atoms, 432 k-points, 105 bands, k·p interpolation between the k-points): 69 s on 4 vCPUs (AMD EPYC)."]}}